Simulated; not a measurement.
{"formula": "Hf2FeCo3", "space_group": "R-3m", "property": "magnetocrystalline anisotropy and orbital moments", "method": {"name": "r²SCAN with spin–orbit coupling, in the projected form, by second variation, summed by tetrahedra, without the spins' canting", "program": "dft", "known_error": "On 20 ferromagnetic metals in our tests, given their measured structures and orders, it had the measured easy direction for 16 and the anisotropy constant within a factor of two for 10, but another order can reverse its sign. r²SCAN has no unique form for spins that can tilt. On 60 random magnets with small cells, in the DFT code but with smearing, older PAW data and coarser k-meshes, the spin–orbit part in its multicollinear form, which we trust less, differed from the projected form's by a median of 21%, and had the other sign for 6."}, "notes": ["With so heavy an element, second variation can be a third off a self-consistent result.", "The anisotropy is for 0 K, and includes the dipolar energy. We haven't tested the orbital moments against measurements.", "The remaining notes are on the crystal's structure and ground state.", "r²SCAN puts the magnetic metals Cr, Fe and Co too low in energy beside many of their compounds, so one that has been made can seem unstable, most of all where that element is among its competing phases.", "r²SCAN can give a metal moments that are too large, or that the real one lacks, and can choose the wrong order."], "values": {"anisotropy_constant_MJ_per_m3": -0.94, "anisotropy_energy_meV_per_magnetic_atom": -0.12, "easy_plane_at_right_angles_to": "c", "direction_is_clear_of_the_k_point_error": true, "field_that_turns_it_out_of_the_plane_T": 3.2, "spin_magnetisation_T": 0.73, "orbital_moments_μB": {"spins along c": {"Hf": -0.037, "Fe": 0.081, "Co": 0.095}, "spins along a": {"Hf": -0.036, "Fe": 0.047, "Co": 0.1}}}, "structure": {"cell": {"a": 4.953, "c": 11.766}, "sites": [["Hf", "6c", 0, 0, 0.3735], ["Fe", "3a", 0, 0, 0], ["Co", "9d", 0.5, 0, 0.5]], "relaxed_in": "r²SCAN", "starting_structure": "a calculated one from the Alexandria database"}, "ground_state": {"method": "r²SCAN", "program": "dft", "energy_above_hull_meV_per_atom": 71, "magnetic_order": "ferromagnetic"}, "notes_on_the_results": {"notes": ["Spin–orbit coupling is added to the collinear state by second variation. In r²SCAN the spin moments within atomic spheres are Hf −0.33, Fe 2.57, Co 1.41 μB. The magnetic atoms are taken to be those of Fe and Co.", "The spins lie in the plane at right angles to c. Along c they cost 0.122 meV per magnetic atom more, so K = −0.94 MJ/m³, to within about 0.07 from the k-points and how they are summed.", "In meV per magnetic atom, the energy along a less that along c is made of −0.152 from spin–orbit coupling in second variation with smearing, +0.017 from removing the smearing and +0.013 from the dipolar fields between the atoms (without a sample's shape). Half the change in each element's spin–orbit energy is Hf −0.172, Fe −0.033, Co +0.043. That splits what two elements cause together equally between them, and would add up to the first part if second order were exact.", "Orbital moments are means over a site's atoms, projected on orthogonalised (Löwdin) atomic orbitals, in second variation, and positive where parallel to the atom's spin.", "As a magnet it has no easy axis, and so no magnetic hardness.", "The dipolar part is summed over the spin density of the run without spin–orbit coupling. It leaves out each atom's field on itself, taking an atom to be all the points that lie nearest to it.", "In its projected form, r²SCAN sees the spin density only along the direction that is being tested, so a tilt of the spins away from that direction has no exchange field. Symmetry lets the spins cant when they lie along some of these directions. The projected form leaves out the energy of that canting, which can exceed the whole anisotropy, and reverse its sign.", "The finest k-mesh has 13,824 points. The directions' energies are summed on it by tetrahedra, which have no smearing but converge more slowly with the k-mesh. The density, the spin and orbital moments and the elements' shares have a Gaussian smearing of 0.1 eV. The PAW data and the cutoff, of 561 eV, are the defaults of the DFT code."]}, "run_times": {"this_property": ["r²SCAN single point (6 atoms, 8×8×8 k-mesh, spin-polarised): 45 s on 4 vCPUs (Intel Xeon).", "NumPy and SciPy, dipolar sum over the spin density: 5 s on 4 vCPUs (Intel Xeon).", "r²SCAN single point with force-theorem magnetic anisotropy, continued from the converged state, 2 runs (6 atoms, 8×8×8 k-mesh, spin-polarised): 5.3 min (16×16×16 k-mesh for the non-self-consistent bands) and 12 min (24×24×24 k-mesh for the non-self-consistent bands) on 4 vCPUs (Intel Xeon).", "Together these used 73 vCPU-minutes."]}}